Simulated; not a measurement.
{"formula": "Ba2BiIrO6", "space_group": "P-1", "property": "altermagnetism and spin splitting", "method": {"name": "r²SCAN", "program": "dft", "known_error": "Its classing of a given order agreed with a second analysis for all 137 antiferromagnets in our tests, so it is as sure as the calculated order and structure."}, "notes": ["The values leave out spin–orbit coupling.", "The remaining notes are on the crystal's structure and ground state.", "The crystal's structure is within 0.1 Å of space group R-3.", "The ground state's two gaps alone don't show whether spin–orbit coupling has inverted the bands.", "The magnetic orders were compared without spin–orbit coupling, which is strong on Ir, and can change which is lowest.", "r²SCAN can choose the wrong magnetic order, or give one to a crystal that really has none."], "caution": "The crystal's structure or ground state is in some doubt; see the notes after the results.", "structure": {"cell": {"a": 5.953, "b": 5.959, "c": 5.962, "alpha": 60.95, "beta": 60.95, "gamma": 60.96}, "sites": [["Ba", "2i", 0.2514, 0.2514, 0.2515], ["Bi", "1a", 0, 0, 0], ["Ir", "1h", 0.5, 0.5, 0.5], ["O", "2i", 0.2287, 0.3105, 0.7302], ["O", "2i", 0.2651, 0.7761, 0.687], ["O", "2i", 0.3132, 0.7272, 0.2241]], "relaxed_in": "r²SCAN", "starting_structure": "a calculated one from the Materials Project"}, "values": {"is_altermagnet": false, "largest_spin_moment_within_a_sphere_μB": 0.85}, "ground_state": {"method": "r²SCAN", "program": "dft", "energy_above_hull_meV_per_atom": 20, "magnetic_order": "antiferromagnetic"}, "notes_on_the_results": {"notes": ["In the calculated order, spins are opposed in 1/3 of the Ir–Ir pairs at 5.96 Å and in 2/3 at 6.04 Å. The real crystal's pattern can be another.", "It isn't an altermagnet, since a translation takes one spin's atoms to the other's, which makes the two spins' bands the same at every k-point. None of the orders that were searched is one.", "The remaining notes are on the crystal's structure and ground state.", "Without a U, the gap in r²SCAN of a compound with moments on an open d shell can be several times too narrow."]}}